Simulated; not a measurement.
{"formula": "AuTi3S6", "space_group": "R-3", "property": "Bader charges", "method": {"name": "r²SCAN, with Bader's analysis of the density", "program": "our DFT code", "known_error": "In our tests on over 100 crystals, our DFT code's and VASP's mean charges of an element differed by 0.01 e in the median, and by about 0.3 e at most, in perchlorates, where our DFT code's match a calculation with all the electrons."}, "notes": ["A Bader charge is not an oxidation state: in a salt it's usually smaller, and in an alloy it also counts how the atoms share the space.", "Our own script averages the atoms' charges, and gives any maximum of the density on a bond between two like atoms of a non-metal or metalloid to those atoms.", "Electrons between the atoms, as in an electride, count as an atom's unless the density has a maximum there.", "The values leave out spin–orbit coupling."], "structure": {"cell": {"a": 5.959, "c": 18.662}, "sites": [["Au", "3a", 0, 0, 0], ["Ti", "3b", 0, 0, 0.5], ["Ti", "6c", 0, 0, 0.1679], ["S", "18f", -0.0003, 0.3381, 0.9095]], "relaxed_in": "r²SCAN", "starting_structure": "a calculated one from the Alexandria database"}, "values": {"mean_charges_e": {"Au": 0.38, "Ti": 1.8, "S": -0.96}, "mean_basin_volumes_Å3": {"Au": 19.8, "Ti": 8.9, "S": 24.1}}, "ground_state": {"method": "r²SCAN", "program": "our DFT code", "energy_above_hull_meV_per_atom": 83, "magnetic_order": "none"}, "run_times": {"this_property": ["Our DFT code, r²SCAN single point with Bader charges (10 atoms, 648 k-points): 10 s on 16 vCPUs (AMD EPYC)."]}}